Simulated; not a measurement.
{"formula": "V2.25Ti0.75O5", "space_group": "P-1", "property": "random alloy", "of": {"alloy": "(V1-xTix)3O5", "x": 0.25}, "method": {"name": "r²SCAN+U (U = 1 eV on V and 1.4 eV on Ti) on a special quasirandom cell of 64 atoms, at 0 K and without the entropy of mixing; the gap is HSE06's without spin–orbit coupling, from that cell's highest filled level to its lowest empty one", "program": "The DFT code, and icet 4.0 for the arrangement", "known_error": "In our tests on seven magnetic oxides of Ti or V, HSE06's gap was 0.9 to 2.2 eV wider than the measured one."}, "notes": ["The gap is that of one small arrangement, whose outermost levels may lie on a few atoms, so it can differ in a larger cell.", "HSE06 can hold up the moments of an open d shell, and open a false gap in a compound that is really a metal, or make a real gap far too wide.", "r²SCAN+U can choose the wrong magnetic order for an end member, or give one to a crystal that really has none.", "The distances are means over each shared site's 6 nearest atoms in the structure that is given, and leave out any bond that the cell has formed since.", "Ti could take 4 kinds of site, and which it prefers wasn't sought.", "The formation energy is relative to V's fitted energy, Ti's fitted energy and O₂'s fitted energy.", "The TiO₂ on the hull lies 8 meV per atom below its usual form, which is in space group P4_2/mnm (COD 9001681)."], "caution": "Some of these results are doubtful; see the notes after them.", "structure": {"cell": {"a": 5.099, "b": 5.652, "c": 6.992, "alpha": 109.15, "beta": 90, "gamma": 116.68}, "sites": [[{"V": 0.75, "Ti": 0.25}, "1a", 0, 0, 0], [{"V": 0.75, "Ti": 0.25}, "1b", 0, 0, 0.5], [{"V": 0.75, "Ti": 0.25}, "2i", 0.3673, 0.7359, 0.2786], [{"V": 0.75, "Ti": 0.25}, "2i", 0.3678, 0.7377, 0.7791], ["O", "2i", 0.039, 0.382, 0.1584], ["O", "2i", 0.1938, 0.9984, 0.2503], ["O", "2i", 0.2643, 0.8374, 0.5542], ["O", "2i", 0.342, 0.3758, 0.6586], ["O", "2i", 0.4209, 0.1587, 0.9436]], "relaxed_in": "r²SCAN+U", "starting_structure": "one between the relaxed V3O5 and Ti3O5, both begun in the structure of V3O5, which is a calculated one from the Materials Project"}, "values": {"band_gap_eV": 1.67, "mixing_energy_meV_per_atom": -38.8, "interaction_parameter_eV_per_shared_site": -0.551, "formation_energy_eV_per_atom": -2.729, "net_spin_moment_μB_per_atom": 0.53, "mean_sizes_of_spin_moments_in_atomic_spheres_μB": {"V": 1.43, "Ti": 0.08}, "density_g_per_cm3": 4.57, "volume_Å3_per_atom": 10.47, "volume_above_vegards_law_percent": 0.2, "mean_lengths_of_the_given_structures_bonds_Å": {"V–O": 2.02, "Ti–O": 1.99}}, "ground_state": {"method": "r²SCAN+U", "program": "dft", "energy_above_hull_meV_per_atom": 8}, "notes_on_the_results": {"notes": ["Those differ slightly, which adds to the error of any difference between the runs, and can by itself fail a check.", "The cell didn't keep the structure that is given, since the atoms of one kind of site moved 0.08 Å together, so its values are those of a distorted form.", "Among measured and predicted phases the hull is of V2O3 (C2/c), TiO2 (I4_1/amd) and V3O5 (P-1), and lies 47 meV per atom below the end members in this structure, from which the mixing energy is taken.", "The cell's spins were started in the ferromagnetic order that was found for V3O5, but any on Ti as they lie in Ti3O5, with its ions' orbitals filled as in the end members. No other start was tried, so a lower state may exist, and a real alloy's spins may be disordered. The mixing energy is taken from each end member's own lowest state, which for Ti3O5 is ferromagnetic.", "A U can give moments to a compound with one d electron that really has none, as it does the metal SrVO₃, and VO₂, whose ions really pair. An end member here has similarly small moments, so the alloy's values may share that doubt.", "The structure is the supercell's average, in V3O5's symmetry, and the atoms lie up to 0.11 Å from its sites. A learned potential took the relaxation's first steps, and DFT finished it."]}, "run_times": {"this_property": ["r²SCAN+U single point, 9 runs: from 11 s (16 atoms, 60 k-points, spin-polarised) to 3.4 min (32 atoms, 120 k-points, spin-polarised) on 4 vCPUs, summing to 9.1 min.", "r²SCAN+U single point, 65 runs: from 7 s (16 atoms, 200 k-points, spin-polarised, light settings) to 1.7 min (32 atoms, 120 k-points, spin-polarised, light settings) on 16 vCPUs, summing to 24 min.", "r²SCAN+U single point, 2 runs (16 atoms, spin-polarised): 3 s (280 k-points) and 4 s (384 k-points) on one H100 GPU.", "r²SCAN+U search for the lowest filling of the orbitals, 4 runs (spin-polarised, light settings): from 27 s (16 atoms, 18 k-points) to 7.9 min (32 atoms, 8 k-points) on 4 vCPUs, summing to 12 min.", "r²SCAN+U search for the lowest filling of the orbitals (32 atoms, 12 k-points, spin-polarised, light settings): 17 s on 16 vCPUs (AMD EPYC).", "r²SCAN+U relaxation, 5 runs (spin-polarised): from 4 s (16 atoms, 280 k-points, 2 steps) to 7 s (32 atoms, 60 k-points, 9 steps) on one H100 GPU, summing to 30 s.", "r²SCAN+U relaxation, 8 runs (spin-polarised): from 15 s (16 atoms, 252 k-points, 2 steps) to 88 s (32 atoms, 60 k-points, 13 steps) on 16 vCPUs (AMD EPYC), summing to 6.8 min.", "r²SCAN+U single point with band energies, 2 runs (16 atoms, 280 k-points, spin-polarised): 15 s (bands at 45 k-points) and 29 s (bands at 437 k-points) on 16 vCPUs (AMD EPYC).", "r²SCAN+U single point with band energies (16 atoms, 280 k-points, bands at 60 k-points, spin-polarised): 4 s on one H100 GPU.", "The learned potential PET-MAD, first guess at the structure, which DFT may not use (32 atoms): 20 s on 4 vCPUs (AMD EPYC).", "r²SCAN+U single point, 73 runs: from 6 s (32 atoms, 18 k-points, spin-polarised, light settings) to 33 min (64 atoms, 160 k-points, spin-polarised) on 16 vCPUs, summing to 1.7 h.", "r²SCAN+U relaxation, 4 runs: from 97 s (32 atoms, 120 k-points, 10 steps) to 11 min (64 atoms, 75 k-points, spin-polarised, 3 steps) on 16 vCPUs (Intel Xeon), summing to 17 min.", "r²SCAN+U single point, 5 runs (spin-polarised, light settings): from 50 s to 2.6 min (both of those: 32 atoms, 90 k-points) on 16 vCPUs (Intel Xeon), summing to 9.2 min.", "r²SCAN+U single point with band energies, 4 runs (spin-polarised): from 16 s (16 atoms, 252 k-points, bands at 38 k-points) to 19 min (64 atoms, 160 k-points, bands at 78 k-points) on 16 vCPUs (AMD EPYC), summing to 31 min.", "The learned potential PET-OMat, relaxations of the shaken end members, with the choice of their supercell (64 atoms): 28 s on 4 vCPUs (AMD EPYC).", "icet and the learned potential PET-OMat, search for a special quasirandom structure, and its relaxation to start DFT from (64 atoms): 34 s on 4 vCPUs (AMD EPYC).", "r²SCAN+U relaxation, unconverged, 3 runs (64 atoms, 75 k-points, spin-polarised, 6 steps): 11 to 29 min each on 16 vCPUs, summing to 67 min.", "HSE06 single point with band energies (64 atoms, 12 k-points, bands at 4 k-points, spin-polarised): 7.1 min on 32 vCPUs (Intel Xeon).", "Together these used 74 vCPU-hours and 41 s of an H100.", "Its runs, timed or not, include those on its pure end members."]}}